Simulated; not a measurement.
{"formula": "Rh4Pt3", "space_group": "Imm2", "property": "orbital make-up of the electronic states", "method": {"name": "r²SCAN, with Löwdin's projections of the states", "program": "our DFT code", "known_error": "In our tests on 61 crystals, our DFT code and VASP agreed within 0.05 eV on a centre and 1 point on a share nine times in ten, but another choice of orbitals often changes a share by 10 to 60% of itself, and typically moves a centre by 0.1 eV, or by 0.3 for an early metal's d and 0.7 for a metal's p."}, "notes": ["Our DFT code projects the states on free atoms' orbitals, made orthogonal by Löwdin's method, and our own script averages over energy, so counts and shares are approximate.", "A shell's centre is the mean energy of the middle 80% of its filled states, over all its element's atoms, and its marks are the means around their 10% and 90% points. Its count includes its share of the bonds, so a formally empty shell has one too.", "Energies are from the Fermi level, and states are counted down to −12 eV. A shell may have gaps between its marks, so its centre is a mean and needn't be a level. Weight in a distant band can pull a mark far out, and the centre too.", "Densities of states are of both spins, and are converged to about 5%, except beside narrow peaks and in dips. Those at the Fermi level are averaged over about 0.1 eV, so beside a steep edge they take in its tail.", "The rest of the states lies in shells that aren't named, such as most elements' outer s, or in no orbital, as between the atoms. Most metals' empty p shells aren't projected on, so their neighbours' counts and shares take in part of that weight.", "These states are calculated without spin–orbit coupling, which would split Pt 5d."], "caution": "The crystal's structure or ground state is in some doubt; see the notes after the results.", "values": {"filled_shells": {"Rh 4d": {"electrons_per_atom": 8.1, "centre_eV": -2.97, "lower_mark_eV": -5.7, "upper_mark_eV": -0.6}, "Pt 5d": {"electrons_per_atom": 8.9, "centre_eV": -3.79, "lower_mark_eV": -6.2, "upper_mark_eV": -0.9}}, "states_at_the_fermi_level_per_eV_per_atom": 1.49, "mean_states_per_eV_per_atom_in_ranges_from_the_fermi_level": {"−1.5 to 0 eV": 1.23, "−0.3 to 0 eV": 1.39, "0 to 0.3 eV": 1.67, "0 to 1.5 eV": 0.86}, "shares_at_the_fermi_level_percent": {"Rh 4d": 62, "Pt 5d": 34, "the rest": 4}, "states_at_the_fermi_level_per_eV_per_atom_of_its_element": {"Rh 4d": 1.62, "Pt 5d": 1.18}}, "structure": {"cell": {"a": 2.728, "b": 3.853, "c": 19.176}, "sites": [["Rh", "2a", 0, 0, 0], ["Rh", "2a", 0, 0, 0.1372], ["Rh", "2a", 0, 0, 0.2805], ["Rh", "2a", 0, 0, 0.5684], ["Pt", "2a", 0, 0, 0.4278], ["Pt", "2a", 0, 0, 0.7089], ["Pt", "2a", 0, 0, 0.8529]], "relaxed_in": "r²SCAN", "starting_structure": "a calculated one from the Alexandria database"}, "ground_state": {"method": "r²SCAN", "program": "our DFT code", "energy_above_hull_meV_per_atom": 11, "magnetic_order": "antiferromagnetic", "kind_of_order_is_decided_in_this_method": false}, "notes_on_the_results": {"notes": ["Within 1.5 eV of the Fermi level the density of states, per eV and atom and averaged over about 0.1 eV, is highest (1.79) at +0.25 eV. Within 1.5 eV of the Fermi level it is lowest (0.24) at +1.25 eV.", "The remaining notes are on the crystal's structure and ground state.", "The magnetic order is undecided, since the lowest states are too close to rank with confidence. DFT often gives a metal weak moments that the real one lacks, so this one's may not be real.", "The moments vanish in a run with spin–orbit coupling, so the magnetic order that is given may exist only without it."]}, "run_times": {"this_property": ["Our DFT code, r²SCAN single point with density of states, 2 runs (14 atoms, 1,632-point k-mesh for the density of states, spin-polarised): 3.5 min (351 k-points) and 4.3 min (840 k-points) on 16 vCPUs (AMD EPYC)."]}}